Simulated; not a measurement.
{"formula": "Rb2AmBr6", "space_group": "C2/m", "property": "band gap", "method": {"name": "HSE06, without phonons or spin–orbit coupling", "program": "our DFT code", "known_error": "We have no test on such magnets, and in our tests on four magnetic dioxides of actinides HSE06 missed the measured gap by 0.3 eV on average."}, "notes": ["The least direct gap is taken within one spin.", "With americium this gap may depend on the code: in our one test, of its diiodide, VASP's was 0.4 eV narrower than our DFT code's.", "HSE06's band edges were sought on its k-mesh, at points where the ground state's bands lie at or near their edges, and where its own levels pointed to a narrower gap. So a place that symmetry doesn't fix is usually taken from those bands, and is only rough.", "Spin–orbit coupling, which is left out, splits a partly filled f shell, and may change this gap markedly.", "Coordinates of k are in the reciprocal axes of the conventional cell.", "The remaining notes are on the crystal's structure and ground state.", "Nearly all the compounds of Am from which the hull is built are copies of like elements' compounds, so a missing competing phase is likelier than usual.", "A partly filled 5f shell has several states in r²SCAN, and a calculation can end in one that is up to 0.1 eV per atom above the lowest, with another gap and another ranking of the magnetic orders. An order of the 5f electrons can distort a crystal far more here than it really does: in our tests it strained a cubic one by 3.5%. In our tests against measurement, r²SCAN bound trivalent americium too weakly, by about 0.8 eV for each Am atom, and tetravalent by 0.4. So it can make americium divalent where it really isn't.", "r²SCAN puts the filled 5f levels of americium too high and the empty ones too low, so the real gap may be much wider than r²SCAN's, as it was by 1.5 to 2 eV in our tests of three dioxides.", "r²SCAN+rVV10 can choose the wrong magnetic order, or give one to a crystal that really has none."], "caution": "The crystal's structure or ground state is in some doubt; see the notes after the results.", "values": {"band_gap_eV": 1.05, "gap_type": "indirect", "valence_top_at": "Γ", "conduction_bottom_at": "near k = (0, 0.55, 0)", "least_direct_gap_eV": 1.16, "least_direct_gap_at": "near k = (0.47, 0.49, −0.45)", "band_gap_with_spin_orbit_eV": null}, "structure": {"cell": {"a": 13.189, "b": 7.568, "c": 6.214, "beta": 92.43}, "sites": [["Rb", "4i", 0.3303, 0, 0.7553], ["Am", "2a", 0, 0, 0], ["Br", "4i", 0.175, 0, 0.2673], ["Br", "8j", 0.0865, 0.2594, 0.7616]], "relaxed_in": "r²SCAN+rVV10", "starting_structure": "a guess, made by putting other elements into a structure that a learned potential had relaxed, and scaling its cell"}, "ground_state": {"method": "r²SCAN+rVV10", "program": "our DFT code", "energy_above_hull_meV_per_atom": 49, "band_gap_eV": 0.23, "band_gap_with_spin_orbit_eV": 0.2, "magnetic_order": "ferromagnetic", "kind_of_order_is_decided_in_this_method": false}, "notes_on_the_results": {"notes": ["Both edges belong to the majority spin.", "HSE06 with spin–orbit coupling isn't set up here for magnets. The change that the coupling makes in r²SCAN+rVV10 would leave a gap of 1.02 eV, but what it does to this partly filled shell there needn't hold in HSE06.", "The remaining notes are on the crystal's structure and ground state.", "The crystal's relaxation began in space group P-3m1 with 9 atoms in the primitive cell, and didn't keep that symmetry.", "Another structure of this formula, one built by analogy with a form of Rb₂CeBr₆, in space group P2_1/c, lies 12 meV per atom below the crystal.", "The ground state's moments on americium are the spins alone, without the orbital moments that spin–orbit coupling brings. The real moments on americium, and their order, may be quite different, or they may vanish.", "The magnetic order is undecided, since the lowest states are too close to rank with confidence.", "The gap depends on the order: in r²SCAN+rVV10 and on the same k-points, another state, with opposed spins and no net moment, has a gap that is 0.11 eV wider."]}, "run_times": {"this_property": ["Our DFT code, HSE06 single point with band energies, 2 runs (9 atoms, 30 k-points, bands at 10 k-points, spin-polarised): 5.2 to 5.4 min each on 16 vCPUs (Intel Xeon).", "Our DFT code, PBEsol+U single point, 2 runs (9 atoms, 9 k-points, spin-polarised): 8 to 24 s each on 4 vCPUs (Intel Xeon).", "Our DFT code, PBEsol+U search for the lowest filling of the orbitals (9 atoms, 9 k-points, spin-polarised, light settings): 17 s on 4 vCPUs (Intel Xeon).", "Together these used 2.9 vCPU-hours."]}}